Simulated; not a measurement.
{"formula": "TeO2", "space_group": "Pbca", "property": "electric field gradients and quadrupole couplings", "method": {"name": "r²SCAN+rVV10", "program": "dft", "known_error": "In our tests on 74 crystals, 83 quadrupole couplings of various elements lay typically 10% from the measured ones, and within 25% four times in five, though small ones can be far off."}, "notes": ["The gradients are for atoms at rest. Vzz is the tensor's principal value of largest size. A coupling is the size of eQVzz/h, for the isotope's tabulated quadrupole moment Q (Stone, IAEA, INDC(NDS)-0833, 2021). A site's number counts its element's sites in the structure's order.", "Spin–orbit coupling is left out, which can move the gradients at and beside Te. In our tests it moved some heavy elements' by next to nothing, and Bi's in Bi₂Se₃ by over half.", "The remaining notes are on the crystal's structure and ground state.", "A crystal with this formula and space group has been made, but this one began from another, predicted structure, and needn't have the same arrangement of atoms.", "The gap in r²SCAN+rVV10 is typically 20 to 30% too narrow, by our tests."], "caution": "Some of these results are doubtful; see the notes after them.", "values": {"sites": {"Te": {"Vzz_1e21_V_per_m2": -50.0, "asymmetry": 0.34}, "O1": {"Vzz_1e21_V_per_m2": 10.6, "asymmetry": 0.81, "Vzz_axis": "at 21° to its shortest bond (to Te)", "isotope": "17O", "quadrupole_coupling_size_MHz": 6.54, "highest_NQR_line_MHz": 1.78}, "O2": {"Vzz_1e21_V_per_m2": 10.3, "asymmetry": 0.79, "Vzz_axis": "at 23° to its shortest bond (to Te)", "isotope": "17O", "quadrupole_coupling_size_MHz": 6.38, "highest_NQR_line_MHz": 1.75}}}, "structure": {"cell": {"a": 5.21, "b": 13.784, "c": 5.105}, "sites": [["Te", "8c", 0.1869, 0.1276, 0.0755], ["O", "8c", 0.0171, 0.2076, 0.3325], ["O", "8c", 0.1375, 0.5476, 0.3272]], "relaxed_in": "r²SCAN+rVV10", "starting_structure": "a calculated one from the Alexandria database"}, "ground_state": {"method": "r²SCAN+rVV10", "program": "dft", "energy_above_hull_meV_per_atom": 9, "magnetic_order": "none"}, "notes_on_the_results": {"notes": ["By Löwdin's projections, O1's p orbital along the axis of Vzz holds 1.47 electrons, and the two across it 1.78 each on average; O2's p orbital along the axis of Vzz holds 1.47 electrons, and the two across it 1.78 each on average. These counts move charge from anions to cations, so they compare only between sites with like neighbours, and to about 0.03 electron. In our tests such counts followed large changes of a gradient, but not always those of about 10%.", "Where the asymmetry is near 1, Vzz's sign and axis say little.", "The remaining notes are on the crystal's structure and ground state.", "The crystal lies 9 meV per atom above another structure of this formula, a measured one (COD 1530871) in space group P4_32_12, whose strongest bonds, judged by their lengths, form a three-dimensional network."]}, "run_times": {"this_property": ["r²SCAN+rVV10 single point with electric field gradients (24 atoms, 100 k-points): 8 s on 16 vCPUs (AMD EPYC).", "r²SCAN+rVV10 single point (24 atoms, 100 k-points): 13 s on 16 vCPUs (AMD EPYC).", "Together these used 5.6 vCPU-minutes."]}}